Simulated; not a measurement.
{"formula": "Mg6PdCu", "space_group": "I4/mmm", "property": "electric field gradients and quadrupole couplings", "method": {"name": "r²SCAN", "program": "our DFT code", "known_error": "In our tests on 74 crystals, 83 quadrupole couplings of various elements lay typically 10% from the measured ones, and within 25% four times in five, though small ones can be far off."}, "notes": ["The gradients are for atoms at rest. Vzz is the tensor's principal value of largest size. A coupling is the size of eQVzz/h, for the isotope's tabulated quadrupole moment Q (Stone, IAEA, INDC(NDS)-0833, 2021). A site's number counts its element's sites in the structure's order.", "The gradient at Pd is what is left of large parts that cancel. In our repeats of gradients over 0.3 × 10²¹ V/m² that passed our other checks, our DFT code's and VASP's sizes differed by over a quarter at 3 of 36 sites of Pd and 12 of 55 of Pt."], "caution": "Some of these results are doubtful; see the notes after them.", "values": {"sites": {"Mg1": {"Vzz_1e21_V_per_m2": 0.17, "asymmetry": 0.0, "isotope": "25Mg", "quadrupole_coupling_size_MHz": 0.796, "highest_NQR_line_MHz": 0.239}, "Mg2": {"Vzz_1e21_V_per_m2": -0.54, "asymmetry": 0.69, "isotope": "25Mg", "quadrupole_coupling_size_MHz": 2.61, "highest_NQR_line_MHz": 0.726}, "Pd": {"Vzz_1e21_V_per_m2": 0.8, "asymmetry": 0.0, "isotope": "105Pd", "quadrupole_coupling_size_MHz": 12.8, "highest_NQR_line_MHz": 3.84}, "Cu": {"Vzz_1e21_V_per_m2": 1.29, "asymmetry": 0.0, "Vzz_axis": "along c", "isotope": "63Cu", "quadrupole_coupling_size_MHz": 6.88, "highest_NQR_line_MHz": 3.44}}}, "structure": {"cell": {"a": 4.565, "c": 14.413}, "sites": [["Mg", "4e", 0, 0, 0.2485], ["Mg", "8g", 0, 0.5, 0.1033], ["Pd", "2a", 0, 0, 0], ["Cu", "2b", 0, 0, 0.5]], "relaxed_in": "r²SCAN", "starting_structure": "a calculated one from the Alexandria database"}, "ground_state": {"method": "r²SCAN", "program": "our DFT code", "energy_above_hull_meV_per_atom": 41, "magnetic_order": "none"}, "notes_on_the_results": {"notes": ["By Löwdin's projections, Cu's d orbitals hold 9.87 electrons, and dxy + dx²−y² − (dxz + dyz)/2 − dz² is −0.01, with z along the axis of Vzz. These counts move charge from anions to cations, so they compare only between sites with like neighbours, and to about 0.03 electron. A positive imbalance makes Vzz more positive, but uneven p orbitals, which aren't counted, often outweigh it.", "At Mg1, Mg2 and Pd, a coarser mesh of k-points may change the gradient by up to a quarter, or by 0.04 × 10²¹ V/m² where it is small."]}, "run_times": {"this_property": ["Our DFT code, r²SCAN single point with electric field gradients (8 atoms, 2,700 k-points): 11 s on 16 vCPUs (AMD EPYC).", "Our DFT code, r²SCAN single point with electric field gradients (8 atoms, 1,200 k-points): 17 s on 4 vCPUs (AMD EPYC).", "Our DFT code, r²SCAN single point (8 atoms, 576 k-points): 14 s on 4 vCPUs (AMD EPYC).", "Together these used 5.0 vCPU-minutes."]}}